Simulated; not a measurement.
{"formula": "IrP3", "space_group": "Im-3", "property": "large polarons", "method": {"name": "r²SCAN, by Fröhlich's model and Feynman's solution of it, from the band masses, the Born charges and the vibrations at Γ", "program": "dft", "known_error": "In our tests on six simple semiconductors and halides, the electrons' coupling lay within 20% of the value that follows from measurements in five (listed by Devreese, arXiv:cond-mat/0004497) and was half of it in CuCl (whose measured phonon we took from memory), and holes, edges of d or f bands and compounds of Pb, Bi or Po weren't tested."}, "notes": ["Spin–orbit coupling is left out. Where the edge is made of the p, d or f levels of Ir, it can change a mass severalfold, and the other values change with the mass.", "Masses are in electron masses, at the polar phonons' energy from each band edge, and α is the Fröhlich coupling. The model leaves out short-range forces, which can trap a carrier whatever its α.", "Here k is in the reciprocal vectors of the cell that is given."], "caution": "Some of these results are doubtful; see the notes after them.", "structure": {"cell": {"a": 8.043}, "sites": [["Ir", "8c", 0.25, 0.25, 0.25], ["P", "24g", 0, 0.1392, 0.3542]], "relaxed_in": "r²SCAN", "starting_structure": "a calculated one from the Materials Project"}, "values": {"electron_frohlich_coupling": 0.259, "electron_polaron_binding_meV": 10, "electron_polaron_mass_m_e": 0.79, "hole_frohlich_coupling": 0.109, "hole_polaron_binding_meV": 4.4, "hole_polaron_mass_m_e": 0.15, "mean_longitudinal_polar_phonon_meV": 40}, "ground_state": {"method": "r²SCAN", "program": "dft", "energy_above_hull_meV_per_atom": 0, "magnetic_order": "none"}, "notes_on_the_results": {"notes": ["ε∞ is 12.78 and ε₀ is 15.9, and 1/ε∞ − 1/ε₀, as a mean over directions, is 0.0152. The longitudinal polar modes that screen most lie at about 42 meV.", "Electrons, at a point near k = (0.28, 0, 0): the conductivity mass is 0.75, and α uses ⟨√m⟩² = 0.85. Summed over the polar modes, α is 0.26, and with a mean phonon of 40 meV the length √(ħ/2mω) is 10.6 Å. The polaron is bound by 10.4 meV, and its mass is 0.79. With the band's anisotropy, the coupling is taken to add to the polaron's mass as α = 0.29 would in a round band. By direction and band, the masses run from about 0.42 to 1.9 or more, so one mass stands for them only roughly.", "Holes, at Γ: the conductivity mass is 0.15, and α uses ⟨√m⟩² = 0.15. Summed over the polar modes, α is 0.11, and with a mean phonon of 40 meV the length √(ħ/2mω) is 25.1 Å. The polaron is bound by 4.4 meV, and its mass is 0.15.", "With so narrow a calculated gap, ε∞ and a light band's mass can be far off, and the polarons' values with them.", "The remaining notes are on the crystal's structure and ground state.", "In r²SCAN, a gap as narrow as this crystal's is often half the real one, or less."]}, "run_times": {"this_property": ["r²SCAN DFPT Γ-point phonons, permittivity and Born charges with their ground state (16 atoms, 6×6×6 k-mesh, 6×6×6 k-mesh for the density and further k-points of its own for the field's response): 79 s on 16 vCPUs (AMD EPYC).", "r²SCAN single point with band energies, 2 runs (16 atoms, 5×5×5 k-mesh): 7 s (bands at 56 k-points) and 8 s (bands at 98 k-points) on 16 vCPUs (AMD EPYC).", "Together these used 25 vCPU-minutes."]}}